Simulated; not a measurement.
{"formula": "CuCoOS", "space_group": "P2_1/m", "property": "plasma frequency and Fermi velocity", "method": {"name": "r²SCAN", "program": "The DFT code and BoltzTraP2 26.3.1", "known_error": "In our tests on 28 metals, its plasma frequencies missed the measured ones by 13% in the median and were mostly too high, most of all in the magnets Fe and FeSn, at 1.7 and 2.6 times the measured."}, "notes": ["BoltzTraP2 interpolated the bands from 640 irreducible k-points. The sums over the Fermi surface are at 300 K, without spin–orbit coupling. The plasma frequency is Drude's, unscreened. All electrons are taken to have one mean free path λ, which isn't calculated. Correlations that make electrons heavier are left out.", "These are the figures of the magnetic order that is given, and can change much with that order.", "The remaining notes are on the crystal's structure and ground state.", "Without a U, r²SCAN can turn an insulating sulfide or selenide with moments into a metal, as r²SCAN did GaV₄S₈ in our tests, though most such metals had no gap in HSE06 either.", "r²SCAN can give a metal moments that are too large, or that the real one lacks, and can choose the wrong order."], "structure": {"cell": {"a": 3.708, "b": 3.568, "c": 8.789, "beta": 90.17}, "sites": [["Cu", "2e", 0.245, 0.25, 0.4366], ["Co", "2e", 0.1246, 0.25, 0.9027], ["O", "2e", 0.7469, 0.25, 0.4822], ["S", "2e", 0.2835, 0.25, 0.1522]], "relaxed_in": "r²SCAN", "starting_structure": "a calculated one from the Open Quantum Materials Database"}, "values": {"plasma_frequency_eV": 1.3, "rms_fermi_velocity_1e5_m_per_s": 1.71, "resistivity_times_mean_free_path_1e-16_ohm_m2": 53.5, "lowest_plasma_frequency_eV": 0.72, "highest_plasma_frequency_eV": 1.73, "resistivity_times_mean_free_path_along_best_axis_1e-16_ohm_m2": 36.1, "resistivity_times_mean_free_path_along_worst_axis_1e-16_ohm_m2": 133}, "ground_state": {"method": "r²SCAN", "program": "dft", "energy_above_hull_meV_per_atom": 468, "magnetic_order": "antiferromagnetic"}, "notes_on_the_results": {"notes": ["The plasma frequency is 1.73 eV along a, 1.26 along b and 0.72 along c, with a root mean square of 1.30. On their own k-mesh, these sums have 0.32 states per eV and atom at the Fermi level.", "The resistivity times λ is 36.1 × 10⁻¹⁶ Ω m² at 2° from the normal to the bc plane, 48.0 along b and 133 at 2° from c, with a harmonic mean of 53.5.", "The remaining notes are on the crystal's structure and ground state.", "The crystal's relaxation began in space group P4/nmm with 8 atoms in the primitive cell, and didn't keep that symmetry."]}, "run_times": {"this_property": ["r²SCAN single point with band energies, 6 runs (16 atoms, 400 k-points, spin-polarised): from 40 s to 71 s (both of those: bands at 320 k-points) on 16 vCPUs (AMD EPYC), summing to 5.7 min.", "BoltzTraP2, band interpolation and Boltzmann transport, 3 runs (16 atoms, 10 bands): from 3 s (95 irreducible k-points) to 5 s (640 irreducible k-points) on 4 vCPUs (Intel Xeon), summing to 11 s.", "Together these used 92 vCPU-minutes."]}}